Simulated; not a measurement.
{"formula": "BeZnSi2As4", "space_group": "I-4", "property": "refractive index and optical absorption", "method": {"name": "r²SCAN by independent particles, moved to HSE06's gap, without excitons, local fields, phonons or spin–orbit coupling", "program": "dft", "known_error": "In our tests on 54 crystals with direct gaps over 1.2 eV, it missed the refractive index measured below the gap by 3% on average, while Abbe numbers were about a quarter too high, and absorption near the edge was often only half the measured."}, "notes": ["The onsets share the error of HSE06's gap. In our tests on 150 semiconductors to which it gave 1 to 4 eV, HSE06 missed the measured gap by 0.3 eV on average, and was up to about 1 eV too narrow in ionic ones.", "The remaining notes are on the crystal's structure and ground state.", "The gap in r²SCAN is typically 20 to 30% too narrow, by our tests."], "caution": "Some of these results are doubtful; see the notes after them.", "values": {"refractive_index_at_long_wavelengths": 3.15, "electronic_permittivity": 9.9, "refractive_index_at_589_nm": 3.54, "refractive_index_at_589_nm_by_polarisation": {"across c": 3.53, "along c": 3.57}, "birefringence_at_long_wavelengths": 0.022, "birefringence_at_589_nm": 0.046, "abbe_number": null, "onset_of_direct_absorption_at_1_per_μm_eV": 2.54, "onset_above_band_gap_eV": 0.78, "onset_of_direct_absorption_at_10_per_μm_eV": 2.91, "direct_absorption_at_589_nm_per_μm": 0.22, "efficiency_of_an_ideal_solar_cell_0.5_μm_thick_by_direct_absorption_percent": 11.2}, "structure": {"cell": {"a": 5.464, "c": 10.812}, "sites": [["Be", "2a", 0, 0, 0], ["Zn", "2c", 0, 0.5, 0.25], ["Si", "2b", 0, 0, 0.5], ["Si", "2d", 0, 0.5, 0.75], ["As", "8g", 0.2373, 0.248, 0.8802]], "relaxed_in": "r²SCAN", "starting_structure": "a calculated one from the Open Quantum Materials Database"}, "ground_state": {"method": "r²SCAN", "program": "dft", "energy_above_hull_meV_per_atom": 10, "magnetic_order": "none"}, "notes_on_the_results": {"notes": ["Every transition is moved up by 0.32 eV, which makes the least direct gap 1.76 eV, as in HSE06. That is also its band gap.", "The transition across r²SCAN's least direct gap, at Γ, is forbidden or nearly so: its Kane energy 2|p|²/m is under 0.01 eV. The first transition at that point whose mean Kane energy is 1 eV or more lies 0.61 eV higher.", "Direct absorption that is under 1 per μm, but can still matter in a thick piece, begins at the least direct gap of 1.76 eV.", "The polarisations' onsets lie close together: their spread, from where one reaches 1 per μm to where all do, is 0.03 eV.", "Up to 9 eV, the mean ε₂, smoothed, has a peak of 21 at 4.6 eV.", "Light of 589 nm lies above the direct gap, so the index there is the real part of a complex one, which we haven't tested and which can change fast with the wavelength. The mean index rises by 0.4345 from 656 to 486 nm, for an Abbe number of 5.9, which doesn't count, since the crystal absorbs at or near those wavelengths.", "Sunlight (AM1.5G) offers 20.8 mA/cm² above the band gap of 1.76 eV, of which a film 500 nm thick on a mirror, with no reflection at its front, absorbs 8.5. With only the radiative loss of a perfect absorber with that gap, a film's efficiency would be 11.2%.", "Spin–orbit coupling, which is left out, narrows the least direct gap by 0.11 eV, and may move the onsets by as much."]}, "run_times": {"this_property": ["HSE06 single point with band energies (8 atoms, 5×5×5 k-mesh, bands at 4 k-points): 67 s on 16 vCPUs (AMD EPYC).", "r²SCAN single point with independent-particle optics, 2 runs (8 atoms, 5×5×5 k-mesh): 7 s (1 k-point for the optics, 12 empty bands) and 2.1 min (32 empty bands) on 4 vCPUs (AMD EPYC).", "Together these used 27 vCPU-minutes."]}}